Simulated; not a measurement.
{"formula": "Ba2Ru2Ge2C", "space_group": "C2/m", "property": "plasma frequency and Fermi velocity", "method": {"name": "r²SCAN", "program": "The DFT code and BoltzTraP2 26.3.1", "known_error": "In our tests on 28 metals, its plasma frequencies missed the measured ones by 13% in the median and were mostly too high, most of all in the magnets Fe and FeSn, at 1.7 and 2.6 times the measured."}, "notes": ["BoltzTraP2 interpolated the bands from 2570 irreducible k-points. The sums over the Fermi surface are at 300 K, without spin–orbit coupling. The plasma frequency is Drude's, unscreened. All electrons are taken to have one mean free path λ, which isn't calculated. Correlations that make electrons heavier are left out."], "values": {"plasma_frequency_eV": 3.13, "rms_fermi_velocity_1e5_m_per_s": 5.16, "resistivity_times_mean_free_path_1e-16_ohm_m2": 26.6, "lowest_plasma_frequency_eV": 2.01, "highest_plasma_frequency_eV": 4.04, "resistivity_times_mean_free_path_along_best_axis_1e-16_ohm_m2": 16.9, "resistivity_times_mean_free_path_along_worst_axis_1e-16_ohm_m2": 56.3}, "structure": {"cell": {"a": 11.685, "b": 4.265, "c": 7.864, "beta": 124.65}, "sites": [["Ba", "4i", 0.4413, 0, 0.6838], ["Ru", "4i", 0.1797, 0, 0.0647], ["Ge", "4i", 0.2045, 0, 0.7737], ["C", "2a", 0, 0, 0]], "relaxed_in": "r²SCAN", "starting_structure": "a calculated one from the Alexandria database"}, "ground_state": {"method": "r²SCAN", "program": "dft", "energy_above_hull_meV_per_atom": 0, "magnetic_order": "none"}, "notes_on_the_results": {"notes": ["The plasma frequency is 4.04 eV along b, 3.02 at 12° from the normal to the bc plane and 2.01 at 12° from c, with a root mean square of 3.13. On their own k-mesh, these sums have 0.32 states per eV and atom at the Fermi level.", "The resistivity times λ is 16.9 × 10⁻¹⁶ Ω m² along b, 27.8 at 11° from the normal to the bc plane and 56.3 at 11° from c, with a harmonic mean of 26.6."]}, "run_times": {"this_property": ["r²SCAN single point with band energies, 8 runs (7 atoms, 288 k-points): from 8 s (bands at 320 k-points) to 22 s (bands at 1,285 k-points) on 16 vCPUs (AMD EPYC), summing to 2.0 min.", "BoltzTraP2, band interpolation and Boltzmann transport, 4 runs (7 atoms, 4 bands): from 4 s (128 irreducible k-points) to 34 s (2,570 irreducible k-points) on 4 vCPUs (AMD EPYC), summing to 48 s.", "Together these used 35 vCPU-minutes."]}}